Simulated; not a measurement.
{"formula": "Mo2BC", "space_group": "Cmcm", "property": "the elastic constants, and the bulk, shear and Young's moduli, in a hybrid", "method": {"name": "small strains in a hybrid, starting from the crystal as relaxed in r²SCANh", "program": "dft", "run_in": "r²SCANh", "as_run": ["The DFT code strained the relaxed crystal in r²SCANh. Its stresses are corrected for a coarse k-mesh by runs of r²SCAN. r²SCAN has next to no gap there, so a second coarse mesh checks that correction. With unscreened exchange a metal's shear constants may be further off."], "in_general": "The crystal is strained slightly along each independent direction, in the hybrid that relaxed it and its own magnetic order. Each cell's atoms are relaxed on a coarse k-mesh, and r²SCAN's change of stress on a fine one corrects for that, except in a magnetic or correlated insulator, or where a strain nearly closes r²SCAN's gap. The moduli are Hill's means at 0 K. The DFT code relaxes the crystal and each strained cell's atoms, and gives the stresses. Our own scripts combine them and fit the constants.", "caveats": ["Those differ slightly, which adds to the error of any difference between the runs, and can by itself fail a check."]}, "caution": "Some of these results are doubtful; see the notes after them.", "values": {"bulk_modulus_in_GPa": 347, "shear_modulus_in_GPa": 207, "Young's_modulus_in_GPa": 517}, "structure": {"cell": {"a": 3.09, "b": 17.354, "c": 3.053}, "sites": [["Mo", "4c", 0, 0.0717, 0.25], ["Mo", "4c", 0, 0.3154, 0.25], ["B", "4c", 0, 0.4714, 0.25], ["C", "4c", 0, 0.1913, 0.25]], "relaxed_in": "r²SCANh", "starting_structure": "a calculated one from the Materials Project"}, "notes_on_the_results": {"notes": ["The DFT code strained the relaxed crystal in r²SCANh. Its stresses are corrected for a coarse k-mesh by runs of r²SCAN. r²SCAN has next to no gap there, so a second coarse mesh checks that correction. With unscreened exchange a metal's shear constants may be further off.", "Elastic constants in GPa (atoms relaxed under strains of about 2%, x along a and y in the plane of a and b): C₁₁ = 587, C₁₂ = 220, C₁₃ = 223, C₂₂ = 604, C₂₃ = 213, C₃₃ = 618, C₄₄ = 187, C₅₅ = 277, C₆₆ = 196.", "A polycrystal, by Hill's mean: bulk modulus 347 GPa, shear modulus 207 GPa, Young's modulus 517 GPa, Poisson's ratio 0.25.", "With 243 k-points on the coarse mesh in place of 160, the bulk and shear moduli are 347 and 205 GPa, and single strains' stiffnesses move by up to 3%.", "Held at r²SCANh's lattice and not its own, and with its atoms relaxed, r²SCAN gives a bulk modulus of 347 GPa and a shear modulus of 202 GPa."], "on_the_method": {"caveats": ["With 243 k-points on the coarse mesh in place of 160, the bulk and shear moduli are 347 and 205 GPa, and single strains' stiffnesses move by up to 3%."]}}, "run_times": {"this_calculation": ["r²SCAN relaxation in a fixed cell for the elastic constants, 7 runs (8 atoms, 22×22×22 k-mesh): from 2.2 min to 6.5 min (both of those: 5 steps) on 16 vCPUs, summing to 23 min.", "r²SCANh relaxation in a fixed cell for the elastic constants, 6 runs (8 atoms, 160 k-points): from 84 s to 2.3 min (both of those: 5 steps) on 16 vCPUs, summing to 12 min.", "r²SCAN single point for the elastic constants, 12 runs (8 atoms): from 5 s (160 k-points) to 10 s (243 k-points) on 4 vCPUs (AMD EPYC), summing to 85 s.", "r²SCAN single point for the elastic constants, 6 runs (8 atoms, 22×22×22 k-mesh): 26 to 64 s each on 16 vCPUs, summing to 4.2 min.", "r²SCANh single point for the elastic constants, 6 runs (8 atoms, 243 k-points): 35 to 78 s each on 16 vCPUs (AMD EPYC), summing to 4.8 min.", "Together these used 12 vCPU-hours."]}}